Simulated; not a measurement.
{"formula": "Rb2GeO2S", "space_group": "P-1", "property": "refractive index and optical absorption", "method": {"name": "r²SCAN by independent particles, moved to HSE06's gap, without excitons, local fields, phonons or spin–orbit coupling", "program": "dft", "known_error": "In our tests on 54 crystals with direct gaps over 1.2 eV, it missed the refractive index measured below the gap by 3% on average, while Abbe numbers were about a quarter too high, and absorption near the edge was often only half the measured."}, "notes": ["The remaining notes are on the crystal's structure and ground state.", "The gap in r²SCAN is typically 20 to 30% too narrow, by our tests."], "caution": "The crystal's structure or ground state is in some doubt; see the notes after the results.", "structure": {"cell": {"a": 6.783, "b": 6.643, "c": 7.242, "alpha": 74.01, "beta": 68.94, "gamma": 70.52}, "sites": [["Rb", "2i", 0.1096, 0.143, 0.2047], ["Rb", "2i", 0.4129, 0.5562, 0.2635], ["Ge", "2i", 0.3786, 0.0283, 0.6872], ["O", "2i", 0.3705, 0.8992, 0.4949], ["O", "2i", 0.436, 0.839, 0.8874], ["S", "2i", 0.1161, 0.3183, 0.7306]], "relaxed_in": "r²SCAN", "starting_structure": "a calculated one from the Open Quantum Materials Database"}, "values": {"refractive_index_at_long_wavelengths": 1.74, "electronic_permittivity": 3.03, "refractive_index_at_589_nm": 1.78, "refractive_index_at_589_nm_by_polarisation": {"at 29° from a": 1.71, "nearly perpendicular to the ab plane": 1.75, "at 48° from b": 1.87}, "birefringence_at_long_wavelengths": 0.144, "birefringence_at_589_nm": 0.161, "abbe_number": 31, "onset_of_direct_absorption_at_1_per_μm_eV": 4.47, "onset_above_band_gap_eV": 0.28, "onset_of_direct_absorption_at_10_per_μm_eV": 5.65, "direct_absorption_at_589_nm_per_μm": 0, "efficiency_of_an_ideal_solar_cell_0.5_μm_thick_by_direct_absorption_percent": 0.0}, "ground_state": {"method": "r²SCAN", "program": "dft", "energy_above_hull_meV_per_atom": 14, "magnetic_order": "none"}, "notes_on_the_results": {"notes": ["Every transition is moved up by 0.70 eV, which makes the least direct gap 4.20 eV, as in HSE06. That is also its band gap, to within 0.02 eV.", "The transition across r²SCAN's least direct gap, at Γ, is weak: its Kane energy 2|p|²/m is 0.74 eV, as a mean over polarisations. The first transition at that point whose mean Kane energy is 1 eV or more lies 0.71 eV higher.", "Some polarisation reaches 1 per μm at 4.23 eV, and at 4.92 eV all of them do, a spread of 0.69 eV. The first polarisation lies at 24° from c and the last at 5° from b, 85° apart.", "Up to 11 eV, the mean ε₂, smoothed by 0.1 eV, has peaks of 3.8 at 6.6 eV, 4.0 at 8.3 eV, 2.9 at 10.0 eV and 2.7 at 10.7 eV.", "The onsets share the error of HSE06's gap. In our tests on crystals other than halides to which it gave 4 to 6 eV, HSE06 missed 14 measured band gaps by 0.4 eV on average, nearly always too narrow, and 28 edges of absorption by as much, either way.", "The remaining notes are on the crystal's structure and ground state.", "The crystal's relaxation moved far from the starting structure."]}, "run_times": {"this_property": ["HSE06 single point with band energies (12 atoms, 3×3×3 k-mesh, bands at 7 k-points): 20 s on 16 vCPUs (Intel Xeon).", "r²SCAN single point with independent-particle optics (12 atoms, 64 k-points, 103 bands, k·p interpolation between the k-points): 62 s on 4 vCPUs (Intel Xeon).", "r²SCAN single point with independent-particle optics (12 atoms, 64 k-points, 1 k-point for the optics, 27 empty bands): 30 s on 4 vCPUs (Intel Xeon).", "Together these used 11 vCPU-minutes."]}}